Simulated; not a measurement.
{"formula": "PbF2", "space_group": "Fm-3m", "property": "the optical frequencies, with the atoms that move in each", "method": {"name": "lattice dynamics at Γ, starting from the crystal as relaxed in PBE0", "program": "our DFT code", "run_in": "PBE0", "as_run": ["Our DFT code calculated the vibrations at Γ by perturbation theory in PBE0, for the relaxed crystal."], "in_general": "The harmonic frequencies at the zone centre of the primitive cell are calculated in the ground state's own method and magnetic order, for a metal or an insulator. They leave out the longitudinal shift, anharmonicity and the rest of the zone, so they can't show that a crystal is stable. Against 15 or more crystals' measurements, r²SCAN's and HSE06's highest frequency was typically 2 or 3% off, more if soft. Our DFT code gives the force constants, or VASP the forces on displaced atoms, from which our own scripts take them. The scripts impose the crystal's symmetry and the acoustic sum rule, and find the modes."}, "notes": ["Our DFT code calculated the vibrations at Γ by perturbation theory in PBE0, for the relaxed crystal."], "values": {"lowest_optical_vibration_at_Γ_in_cm⁻¹": 90, "highest_vibration_at_Γ_without_the_longitudinal_shift_in_cm⁻¹": 243}, "structure": {"cell": {"a": 5.95}, "sites": [["Pb", "4a", 0, 0, 0], ["F", "8c", 0.25, 0.25, 0.25]], "relaxed_in": "PBE0", "starting_structure": "a measured one from the Crystallography Open Database"}, "notes_on_the_results": {"notes": ["Optical vibrations at Γ in cm⁻¹, each with the element that has the largest share of its kinetic energy: 90 (×3, 85% F), 243 (×3, 100% F). In a polar crystal these are the transverse frequencies.", "Each element's frequency in cm⁻¹, if one of its atoms moved in every primitive cell, all in step, with the other atoms held, as a root mean square over sites and directions: Pb 35 and F 181. The root mean square of all the frequencies at Γ, with the three acoustic ones as zero, is 149 cm⁻¹."]}, "run_times": {"this_calculation": ["Our DFT code, PBE0 DFPT Γ-point phonons with their ground state (3 atoms, 6×6×6 k-mesh): 53 s on 16 vCPUs (Intel Xeon)."]}}